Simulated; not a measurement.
{"formula": "La2Pd2O5", "space_group": "P4_2/m", "property": "point defect", "of": {"defect": "La vacancy"}, "method": {"name": "r²SCAN supercell at one k-point, searched from several starting structures in PBEsol, corrected for its size, and set against HSE06's band edges", "program": "VASP 6.6.1, with our DFT code for the band edges and the permittivity, and pydefect 0.10.1 for the correction", "known_error": "This sort of defect wasn't checked systematically, but donors' levels deeper than 0.1 eV were 0.4 eV from measured ones on average, and anion vacancies' 0.6 eV, and localised holes were up to 0.8 eV too deep; formation energies were 0.5 eV off for Schottky and Frenkel pairs, nearly all in halides, and a like calculation of neutral oxygen vacancies was 0.8 eV off."}, "notes": ["Charges from +1 to −3 were calculated, in a supercell of 72 atoms whose images lie 11.0 Å apart. There, at one mean-value k-point, away from Γ, VASP relaxed 37 defect structures with PBEsol, and then, with r²SCAN, the best at each charge that the defect held. A relaxation stops, often at its first step in the second functional, once it is predicted to gain under 4 meV more in the first or 8 meV in the second, and that gain is counted. One that runs out of steps may have up to 50 meV left. The size correction (after Kumagai and Oba) uses a static permittivity of 17.4 to 18.0 by axis.", "At a charge of −1 or above, the vacancy's holes can bond the anions around it in many ways. So further starting structures brought those anions together, or moved one towards the empty site. The most promising new structures, if any, were also relaxed in r²SCAN, and count where it finds them clearly lower. A still lower one isn't ruled out.", "The remaining notes are on the crystal's structure and ground state.", "In our tests on compounds of Rh, Ir, Pd, Pt or Au with oxygen or a halogen, the gap in r²SCAN was typically 30 to 50% narrower than HSE06's, which may itself be too wide."], "caution": "Some of these results are doubtful; see the notes after them.", "structure": {"cell": {"a": 6.711, "c": 5.625}, "sites": [["La", "4j", 0.1078, 0.2632, 0], ["Pd", "4j", 0.4052, 0.6898, 0], ["O", "2e", 0, 0, 0.25], ["O", "8k", 0.2018, 0.5944, 0.2423]], "relaxed_in": "r²SCAN", "starting_structure": "a measured one from the Crystallography Open Database"}, "values": {"host_band_gap_eV": 2.87, "stable_charges": [0, -2, -3], "further_charges_may_be_stable": true, "transition_levels": [{"charges": "0/-2", "above_valence_band_eV": null, "below_conduction_band_eV": null}, {"charges": "-2/-3", "above_valence_band_eV": 1.06, "below_conduction_band_eV": 1.82, "kind": "hole localised at the defect"}], "formation_energy_with_fermi_level_at_valence_band_top_eV": {"0": null, "-2": 5.77, "-3": 6.83}, "formation_energy_with_fermi_level_in_mid_gap_eV": 2.52, "growth_for_these_energies": {"favours_the_defect": "most", "chemical_potentials_from_elements_at_0_K_eV": {"La": -7.98}, "in_equilibrium_with": ["O₂ gas at 1000 K and 1 bar", "solid PdO from the Materials Project"]}, "opposite_growth": {"chemical_potentials_from_elements_at_0_K_eV": {"La": -6.81}, "in_equilibrium_with": ["elemental Pd", "solid La₂O₃ from the Materials Project"], "adds_to_formation_energy_eV": 1.17}, "unpaired_electrons": {"-2": 1, "-3": 0}}, "ground_state": {"method": "r²SCAN", "program": "our DFT code", "energy_above_hull_meV_per_atom": 0, "magnetic_order": "none"}, "notes_on_the_results": {"notes": ["Aligned by the mean electrostatic potential, HSE06's valence-band top lies 0.78 eV below r²SCAN's, and its conduction-band bottom 0.64 eV above r²SCAN's, whose gap is 1.45 eV with the supercell's settings. Unless it is said below, a deep level stays put while those edges move, so its depth changes by that edge's shift.", "The level (0/−2) isn't settled: at a charge of 0, its hole might trap itself in so polar a crystal, and no distortion that would trap it was calculated. At the level (−2/−3) the hole is localised on and around one Pd (one with 4 O neighbours). Its energy is taken from the orbital that it empties, in the distorted cell with that orbital filled, since r²SCAN would spread it out, and moves with the valence-band top from r²SCAN to HSE06. In our tests holes that spread this far over their neighbours came out 0.2 to 0.3 eV too deep in a cell of the usual size. It isn't known whether the defect can turn positive. It isn't clear whether one of its orbitals shifts with a band edge from r²SCAN to HSE06, which leaves its deepest level unsettled.", "At a charge of −3, its 8 nearest O (at first 2.37 to 2.68 Å away) move about 0.15 Å outwards. At a charge of −1, its 8 nearest O (at first 2.37 to 2.68 Å away) move by up to 0.2 Å outwards and 0.4 Å inwards, and two O have formed a bond of 1.51 Å. At a charge of −2 the defect has the localised hole. 36% of its orbital is on one Pd, with 29% in all on two O and 18% in all on two more Pd nearby. The first Pd's 4 bonds to O, of 2.05 Å, shorten by between 0.00 and 0.08 Å.", "The following capture's numbers are only for information, and aren't settled, since the carrier is loosely trapped, and in GaN such a one's emission came out 0.8 eV too low. At a charge of −2 the defect can capture an electron from the conduction-band bottom, which frees 1.81 eV. The atoms then move, by 1.9 amu^½ Å in mass-weighted distance, and give 0.40 eV to phonons, so the emission peaks at 1.42 eV. Of that relaxation, 0.16 eV is the correction for the cell's size, mostly for the ions' polarisation beyond it. The motion and its forces are only those within the cell. By the forces that set off that motion, the phonons' mean energy is 50 meV, and so the Huang–Rhys factor is 7.9. That makes the band 0.33 eV wide at half its height in the cold, and 0.38 eV at 300 K. The two states' parabolas cross 1.3 eV up, which is the classical barrier to capture without light. Any error in HSE06's gap passes into these energies.", "These further numbers aren't settled. A state at a charge of 0 isn't counted, since this method can't put a further, loosely held hole on the same footing as the trapped first one. If it is counted, then by r²SCAN's own states, at +1, 0, −1, −2 and −3, without the trapped one, (0/−3) lies 0.73 eV above the valence-band top, and the metastable (0/−1) lies 1.02 eV above the valence-band top.", "With the Fermi level at the valence-band top, Pd on La's site and a distant vacancy of Pd together cost 0.6 eV less, so there this vacancy may turn into such a pair. By this method a hole also traps itself in the perfect crystal, by 0.23 eV, so no more than the rest of its depth binds it to the defect.", "These numbers aren't settled, and are only for information. With the Fermi level at the valence-band top, the formation energy came out at 5.55 eV or less at a charge of 0 and 5.67 eV at −1. A bound isn't a run's energy, but that of the next charge with a weakly bound carrier added.", "O₂ is taken as no richer than at 1000 K and 1 bar, and all else is at 0 K. With the Fermi level less than 0.60 eV below the conduction-band bottom its energy is below zero, so it would form until it had pushed the Fermi level back.", "The size correction reaches 2.2 eV, so the energy at a charge of −3 is less sure. In such a compound of Pd, HSE06's gap may be too wide as well as too narrow, and the levels' depths err with it. The edges' error also passes into the formation energies of charged states, and of those with a shallow or localised carrier."]}, "run_times": {"this_property": ["Our DFT code, r²SCAN single point (18 atoms, 36 k-points): 9 s on 4 vCPUs (AMD EPYC).", "Our DFT code, HSE06 single point with band energies (18 atoms, 54 k-points, bands at 2 k-points): 1.9 min on 16 vCPUs (AMD EPYC).", "Our DFT code, r²SCAN single point with band energies (18 atoms, 90 k-points, bands at 4 k-points): 11 s on 4 vCPUs (AMD EPYC).", "Our DFT code, r²SCAN DFPT Γ-point phonons, permittivity and Born charges with their ground state (18 atoms, 54 k-points, further k-points of its own for the field's response): 55 s on 16 vCPUs (AMD EPYC).", "pydefect, finite-size charge corrections, 45 runs: 2 to 5 s each on 4 vCPUs, summing to 1.8 min.", "Its runs, timed or not, include those on the perfect crystal, and any on an element, but not those behind its hull of competing phases."]}}